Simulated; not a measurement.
{"property": "local vibrational modes of a defect", "host": "germanium", "formula": "Ge", "defect": "Al on a site of Ge paired with C on a site of Ge", "symbol": "Al_Ge–C_Ge", "charge": "-1", "space_group_of_the_host": "Fd-3m", "series": ["Local modes of C on a site of Ge paired with another defect, in germanium", "Local modes of Al_Ge–C_Ge in germanium, by charge", "Local modes of Al_Ge–C_Ge(-1) across hosts"], "method": "Every value is calculated by DFT, and not measured, in the plane-wave PAW program VASP 6.6.1, and is in the meta-GGA r²SCAN unless it's under another method's name. The cell has 64 sites, on the measured lattice (at 298 K, doi:10.1107/S0021889875010965), with a shifted 2×2×2 k-mesh, a cutoff of 500 eV and the PAW files Al, C_GW_new and Ge_d. Its charge has a uniform background, and its forces no correction for that. Each run began with a rough one in PBEsol, from neutral atoms, whose mismatch in charge can set off a BRMIX warning there. The form and spin that it starts from were the lowest at this charge in HSE06, in a search of many sites, shapes and spins in our DFT code, on an earlier build, in which this charge is stable for some Fermi levels. That leaves out states whose carrier spreads into the host's bands. Such a search misses a lower form in about 4% of cases. r²SCAN relaxed that start, and moved each light atom (C#2 and Al#1) by ±0.02 Å along three axes. The other force constants began as the perfect supercell's in r²SCAN, with guessed springs for new bonds. Those that a local mode needs were then calculated, by further moves along it, until at least 95% of it lay along calculated moves. That analysis is by our own code. To compare methods, r²SCAN, the screened hybrid HSE06 and the GGAs PBEsol and RPBE were each set to relax the defect in a cell of 64 sites with one k-point, and to move it there along the highest of those modes, up to three (only the highest of a degenerate set), allowing for a small change in their shape. All keep that one lattice. Each method's own would change its values. There is no dispersion term, spin–orbit coupling, temperature or zero-point expansion of the lattice.", "lab_check": "For modes of heavier atoms, r²SCAN passed a check against 45 measured lines in semiconductors, with none in an oxide. It found no mode for one. Its harmonic values of the rest were 2.0% off on average and 9% at worst, and its changes between defects in one host were 8% off, with the right sign in 269 of the 270 that were over 3%. HSE06 was about 2% off, and PBEsol and RPBE 3 to 4% too low. Over both H and heavier atoms, 45 isotope shifts were 4.6% off. Most of the measured lines were read in abstracts, reviews and tables, and no mode in a gap of the host's bands was among them.", "known_error": "No larger cell was tried in this host. In silicon, a cell of this size with this k-mesh mostly gave wavenumbers up to 3% lower than one of 216 sites, and another structure for H beside Pt or Ag. Harder PAW files at 950 eV changed 115 defects' modes by 0.5% on average and 7% at most. Moving every atom changed three defects' by at most 0.2%. A mode near a band's edge can count as local in one cell and not in another, and one can be missed if it's weakly localised, above all in a gap, or if it lies mostly on a displaced neighbour. Under 1,000 cm⁻¹ HSE06's values, which come from its forces, are now and then rough. ", "definitions": "A local mode here lies outside the perfect crystal's phonon bands (over 1% above their top, or in a gap and 2.5% clear of them), and has at least 30% of its kinetic energy on the light atoms and their neighbours. The defect's other atoms may have modes of their own, which are given apart, and only where they were calculated and lie over 2% above the bands. The point group is that of the atoms within about 3 Å of the defect, to 0.05 Å. Modes that it makes degenerate are given as one, at their mean, since the cell's shape and its k-points can split them, and can lower the point group too. Wavenumbers are harmonic unless they're called anharmonic, and are for each element's commonest isotope. Whether a mode shows in infrared absorption or Raman scattering isn't calculated. A light atom's force constants and own wavenumbers are with every other atom held, along its three principal axes, and aren't lines of a spectrum. Its quartiles are those of the wavenumbers among which its kinetic energy along that axis is shared once all atoms move. Inside the host's bands these are rough, since they rest mostly on the perfect crystal's force constants, and are no sharp lines. A small v is a vacancy.", "notes": ["HSE06 has no value for a mode that may mix strongly with others in that method, or that it found unstable.", "PBEsol has no value for a mode that may mix strongly with others in that method, or that it found unstable.", "RPBE has no value for a mode that may mix strongly with others in that method, or that it found unstable."], "structure_in_r²SCAN": {"shape": "One Al lies 0.43 Å from a 4-fold site of Ge, with 1 C at 2.07 Å and 3 Ge at 2.51 Å. One C lies on a 4-fold site of Ge, with 1 Al at 2.07 Å and 3 Ge at 2.09 Å. Those two atoms are 2.07 Å apart.", "point_group": "C3v", "atoms_Å": {"Al#1": "0.000 0.000 0.000", "C#2": "-1.195 -1.196 -1.194", "Ge#3": "-2.390 0.035 -2.390", "Ge#4": "0.035 -2.390 -2.390", "Ge#5": "-2.391 -2.392 0.036", "Ge#6": "-1.139 1.581 1.581", "Ge#7": "1.581 1.581 -1.139", "Ge#8": "1.580 -1.139 1.581"}, "largest_force_left_eV/Å": 0.006}, "electrons_in_r²SCAN": {"net_spin_μB": 0, "least_gap_within_one_spin_at_the_k_point_eV": 0.75, "energies_of_other_net_spins_above_it_unrelaxed_with_64_sites_and_one_k_point_eV": {"2 μB": 0.75}}, "top_of_the_host's_phonon_bands_in_r²SCAN": "297 cm⁻¹, from the force constants of a perfect cell of 216 sites.", "local_modes": [{"r²SCAN_wavenumber_cm⁻¹": 583, "degeneracy": 1, "lies": "96% above the host's phonon bands", "motion": "It mainly stretches Al#1–C#2.", "shares_of_its_kinetic_energy": {"C#2": 0.84, "Al#1": 0.15}, "moves_for_a_longest_of_1": {"Al#1": "0.16 0.16 0.16", "C#2": "-0.58 -0.58 -0.58"}, "changes_of_bonds_with_those_moves": {"Al#1–C#2": 1.28, "C#2–Ge#3": -0.34, "C#2–Ge#4": -0.34, "C#2–Ge#5": -0.34, "Al#1–Ge#7": -0.14, "Al#1–Ge#8": -0.14, "Al#1–Ge#6": -0.14}, "direction_of_C#2's_move": "0° from a ⟨111⟩ direction", "isotopes_in_r²SCAN": [{"change": "¹³C in place of ¹²C at C#2", "wavenumber_cm⁻¹": 564, "shift_cm⁻¹": -19.1}], "by_method_with_64_sites_and_one_k_point_cm⁻¹": {"r²SCAN": 596, "HSE06": 598, "PBEsol": 588, "RPBE": 603}, "methods'_range_as_%_of_their_mean": 2.4}, {"r²SCAN_wavenumber_cm⁻¹": 511, "degeneracy": 2, "split_in_this_cell_into_cm⁻¹": [511, 510], "lies": "72% above the host's phonon bands", "shares_of_its_kinetic_energy": {"C#2": 0.93}, "isotopes_in_r²SCAN": [{"change": "¹³C in place of ¹²C at C#2", "wavenumber_cm⁻¹": 492, "shift_cm⁻¹": -18.6}], "by_method_with_64_sites_and_one_k_point_cm⁻¹": {"r²SCAN": 522, "HSE06": 544, "PBEsol": 522, "RPBE": 528}, "methods'_range_as_%_of_their_mean": 4.2}, {"r²SCAN_wavenumber_cm⁻¹": 337, "degeneracy": 2, "split_in_this_cell_into_cm⁻¹": [337, 337], "lies": "14% above the host's phonon bands", "shares_of_its_kinetic_energy": {"Al#1": 0.73, "Ge#7": 0.07, "Ge#8": 0.07, "Ge#6": 0.07}, "note": "In a cell of 64 sites with one k-point it changed its shape, or by over 6%, so its value is less sure, and the methods aren't compared on it."}, {"r²SCAN_wavenumber_cm⁻¹": 322, "degeneracy": 1, "lies": "9% above the host's phonon bands", "shares_of_its_kinetic_energy": {"Al#1": 0.56, "C#2": 0.08, "Ge#6": 0.06, "Ge#7": 0.06, "Ge#8": 0.06, "Ge#3": 0.03, "Ge#4": 0.03, "Ge#5": 0.03}, "moves_for_a_longest_of_1": {"Al#1": "-0.57 -0.58 -0.58", "C#2": "-0.33 -0.33 -0.33", "Ge#3": "0.11 0.00 0.11", "Ge#4": "0.00 0.11 0.11", "Ge#5": "0.11 0.11 0.00", "Ge#6": "-0.05 0.14 0.14", "Ge#7": "0.14 0.13 -0.05", "Ge#8": "0.14 -0.05 0.14"}, "changes_of_bonds_with_those_moves": {"Al#1–C#2": -0.42, "C#2–Ge#3": -0.3, "C#2–Ge#4": -0.3, "C#2–Ge#5": -0.31, "Al#1–Ge#7": 0.66, "Al#1–Ge#8": 0.66, "Al#1–Ge#6": 0.66}, "direction_of_Al#1's_move": "0° from a ⟨111⟩ direction", "isotopes_in_r²SCAN": [{"change": "¹³C in place of ¹²C at C#2", "wavenumber_cm⁻¹": 321, "shift_cm⁻¹": -1.1}]}], "light_atoms_in_r²SCAN": [{"atom": "C#2", "neighbours_Å": {"Al#1": 2.07, "Ge#3": 2.091, "Ge#4": 2.091, "Ge#5": 2.091}, "principal_axes": [{"axis": "-0.58 -0.58 -0.58", "force_constant_eV/Å²": 13.1, "own_wavenumber_cm⁻¹": 545, "quartiles_cm⁻¹": [580, 580, 580]}, {"axis": "-0.79 0.59 0.20", "force_constant_eV/Å²": 10.8, "own_wavenumber_cm⁻¹": 495, "quartiles_cm⁻¹": [510, 510, 510]}, {"axis": "-0.22 -0.57 0.79", "force_constant_eV/Å²": 10.8, "own_wavenumber_cm⁻¹": 494, "quartiles_cm⁻¹": [510, 510, 510]}]}, {"atom": "Al#1", "neighbours_Å": {"C#2": 2.07, "Ge#7": 2.509, "Ge#8": 2.509, "Ge#6": 2.509}, "principal_axes": [{"axis": "-0.58 -0.58 -0.58", "force_constant_eV/Å²": 11.8, "own_wavenumber_cm⁻¹": 345, "quartiles_cm⁻¹": [280, 320, 320]}, {"axis": "-0.46 -0.35 0.82", "force_constant_eV/Å²": 9.31, "own_wavenumber_cm⁻¹": 306, "quartiles_cm⁻¹": [280, 340, 340]}, {"axis": "-0.67 0.74 -0.06", "force_constant_eV/Å²": 9.3, "own_wavenumber_cm⁻¹": 306, "quartiles_cm⁻¹": [280, 340, 340]}]}], "bonds_by_method_with_64_sites_and_one_k_point_Å": {"Al#1–C#2": {"r²SCAN": 2.064, "HSE06": 2.066, "PBEsol": 2.059, "RPBE": 2.05}}, "host_crystal": {"primitive_cell_Å": ["0.0000 2.8289 -2.8289", "-2.8285 -2.8288 0.0000", "0.0000 2.8289 2.8289"], "supercell_matrices": {"64 sites": [[2, 4, 2], [2, 0, 2], [2, 0, -2]]}}, "run_times": ["r²SCAN relaxation, force constants and local modes, in VASP, in the small cell, on a 2×2×2 k-mesh (64 atoms): 7,538 s on 32 vCPUs (Intel Xeon).", "r²SCAN relaxation and displacements, in VASP, in the small cell (64 atoms): 1,551 s on 16 vCPUs (Intel Xeon).", "HSE06 relaxation and displacements, in VASP, in the small cell (64 atoms): 4,403 s on 32 vCPUs (Intel Xeon).", "PBEsol relaxation and displacements, in VASP, in the small cell (64 atoms): 516 s on 16 vCPUs (AMD EPYC).", "RPBE relaxation and displacements, in VASP, in the small cell (64 atoms): 796 s on 16 vCPUs (Intel Xeon).", "r²SCAN single point at another spin, in VASP, in the small cell (64 atoms): 189 s on 32 vCPUs (AMD EPYC)."]}